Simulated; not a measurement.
{"formula": "Fe", "space_group": "Im-3m", "property": "sound speeds, the Debye temperature, and rough estimates of the thermal conductivity", "method": {"name": "Christoffel's equation for sound, starting from the crystal as relaxed in AM05", "program": "VASP 6.6.1", "run_in": "AM05", "by_quantity": ["Debye temperature, longitudinal speed of sound, transverse speed of sound: AM05, from the elastic constants"], "in_general": "The elastic constants, from strained cells in the ground state's own method, give the speeds and the Debye temperature. Cahill's model gives the conductivity of a glass, and Slack's formula a rough one for the crystal, with no scattering calculated and the anharmonicity guessed from Poisson's ratio. In our test on 51 measured crystals, with r²SCAN's elastic constants, Slack's was typically off by a factor of 2.6, either way. The ground state's own program gives the stresses. Our own scripts fit the elastic constants to them, and apply the published formulas."}, "values": {"longitudinal_sound_speed_of_a_polycrystal_in_km/s": 6.53, "shear_sound_speed_of_a_polycrystal_in_km/s": 3.51, "Debye_mean_of_the_sound_speeds_in_km/s": 3.9, "highest_sound_speed_in_any_direction_in_km/s": 6.84, "lowest_sound_speed_in_any_direction_in_km/s": 2.98, "acoustic_impedance_of_a_polycrystal_in_MRayl": 56.0, "Debye_temperature_from_the_elastic_constants_in_K": 525, "least_lattice_thermal_conductivity_at_300_K_by_Cahill's_model_in_W/(m_K)": 1.26, "lattice_thermal_conductivity_at_300_K_by_Slack's_formula_in_W/(m_K)": null}, "structure": {"cell": {"a": 2.786}, "sites": [["Fe", "2a", 0, 0, 0]], "relaxed_in": "AM05", "starting_structure": "a measured one from the Crystallography Open Database"}, "notes_on_the_results": {"notes": ["Sound, from the elastic constants by VASP's AM05: in a polycrystal 6.53 km/s lengthwise and 3.51 in shear, from a bulk modulus of 225 GPa, a shear modulus of 106 GPa and a density of 8.58 g/cm³. Its acoustic impedance is 56.0 MRayl.", "The three waves' speeds in km/s are 6.17, 3.93 and 3.93 along a. Over all directions they range from 2.98 to 6.84.", "Debye temperature: 525 K, from a mean speed of 3.90 km/s, which is over the single crystal's directions and weights the slowest waves most.", "Cahill's model gives 1.26 W/(m K) at 300 K for the conductivity that its lattice would have as a glass, which is roughly the least that it could have.", "In AM05 it is a metal, whose electrons carry and scatter heat, so Slack's estimate is left out."]}, "run_times": {"this_calculation": ["The learned potential PET-OMat, finite-difference Hessian to precondition DFT's relaxation, 3 runs (1 atom): 1 s each on 4 vCPUs (AMD EPYC), summing to 3 s.", "VASP, AM05 relaxation in a fixed cell for the elastic constants, 2 runs (1 atom, 34×34×34 k-mesh, spin-polarised, 1 step): 67 s to 3.1 min each on 16 vCPUs.", "VASP, AM05 relaxation in a fixed cell for the elastic constants (1 atom, 34×34×34 k-mesh, spin-polarised, 1 step): 4.0 min on 32 vCPUs (AMD EPYC).", "Together these used 3.3 vCPU-hours."]}}